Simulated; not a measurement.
{"formula": "Pd2AuGa", "space_group": "P4/mmm", "property": "electric field gradients and quadrupole couplings", "method": {"name": "r²SCAN", "program": "dft", "known_error": "In our tests on 74 crystals, 83 quadrupole couplings of various elements lay typically 10% from the measured ones, and within 25% four times in five, though small ones can be far off."}, "notes": ["Spin–orbit coupling is left out, which can move the gradients at and beside Au. In our tests it moved some heavy elements' by next to nothing, and Bi's in Bi₂Se₃ by over half."], "caution": "Some of these results are doubtful; see the notes after them.", "values": {"sites": null}, "structure": {"cell": {"a": 2.943, "c": 7.044}, "sites": [["Pd", "2g", 0, 0, 0.2823], ["Au", "1c", 0.5, 0.5, 0], ["Ga", "1d", 0.5, 0.5, 0.5]], "relaxed_in": "r²SCAN", "starting_structure": "a calculated one, made by putting other elements into a structure from the Materials Project or the Crystallography Open Database and relaxing it with the learned potential PET-OMat"}, "ground_state": {"method": "r²SCAN", "program": "dft", "energy_above_hull_meV_per_atom": 19, "magnetic_order": "none"}, "notes_on_the_results": {"notes": ["The gradients are for atoms at rest. Vzz is the tensor's principal value of largest size, in 10²¹ V/m², and η its asymmetry. C_Q is the size of eQVzz/h, for ¹⁹⁷Au, which has spin 3/2 and Q = +547 mb (Stone, IAEA, INDC(NDS)-0833, 2021). None is given as a value, since a gradient at Au didn't settle.", "The gradient at Au didn't settle, since its Vzz of about +0.31 changes by 0.09 on a coarser mesh of k-points.", "Vzz at other sites: Pd +0.79, Ga −2.21.", "At another element's site that isn't called unsure, a coarser mesh of k-points may change the gradient by up to a quarter, or by 0.04 × 10²¹ V/m² where it is small."]}, "run_times": {"this_property": ["r²SCAN single point with electric field gradients (4 atoms, 15,884 k-points, 800 eV cutoff): 43 s on 16 vCPUs (AMD EPYC).", "r²SCAN single point with electric field gradients (4 atoms, 6,272 k-points, 800 eV cutoff): 72 s on 4 vCPUs (AMD EPYC).", "Together these used 16 vCPU-minutes."]}}